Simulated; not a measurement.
{"formula": "MgZnSe2", "space_group": "P3m1", "property": "lattice thermal conductivity", "of": {"temperature_K": 600}, "method": {"name": "the phonons' Boltzmann equation with three-phonon, four-phonon and isotope scattering, and wave-like tunnelling between branches, on forces from r²SCAN+rVV10", "program": "The DFT code, phono3py 4.13 and FourPhonon 1.3, with our own scripts for the force constants", "known_error": "In our tests near 300 K, some in PBEsol, crystals that were too anharmonic for this method or had imaginary modes came out at 0.3 to 4 times the measured value."}, "notes": ["Mg and Zn are ordered here on sites with like surroundings, over which a real sample may mix them at random. The conductivity is the ordered model's. Scattering by disorder is left out, so the disordered alloy's may be several times lower, above all where it mixes unlike masses.", "An element's sites are numbered in the order in which the structure lists them.", "Wavevectors q are in the reciprocal axes of the conventional cell.", "The remaining notes are on the crystal's structure and ground state.", "The gap in r²SCAN+rVV10 is typically 20 to 30% too narrow, by our tests."], "caution": "Some of these results are doubtful; see the notes after them.", "structure": {"cell": {"a": 4.086, "c": 6.706}, "sites": [["Mg", "1a", 0, 0, 0], ["Zn", "1b", "1/3", "2/3", 0.4989], ["Se", "1a", 0, 0, 0.6157], ["Se", "1b", "1/3", "2/3", 0.1341]], "relaxed_in": "r²SCAN+rVV10", "starting_structure": "a calculated one from the Open Quantum Materials Database"}, "values": {"conductivity_W_per_m_K": null}, "ground_state": {"method": "r²SCAN+rVV10", "program": "dft", "energy_above_hull_meV_per_atom": 33, "magnetic_order": "none"}, "notes_on_the_results": {"notes": ["The conductivity isn't settled, since in displacements as large as thermal motion's at 600 K the cubic forces are 31.5% of the harmonic ones, and we trust force constants of the lattice at rest only up to 30%. Its phonons' widths are on average 2.4% of their frequencies. The fitted force constants give no imaginary phonon.", "The solution itself came to 5.62 W/(m K), as a mean over directions. That and the figures below may be far off, and count as no values. In our tests, crystals that were too anharmonic mostly came out at 0.4 to 0.9 times their measured conductivities, but CuI at 4 times. The force constants were fitted to the forces in 150 randomly displaced supercells, with Born charges found by perturbation theory with r²SCAN.", "By direction, the solution came to 5.86 W/(m K) in the plane of a and b, and 5.16 along c.", "The heat capacity is 1.68 MJ/(m³ K). In displacements as large as classical thermal motion's, the cubic forces are 31% of the harmonic ones. The strongest bonds set that figure, which says little of a loosely held atom. Over all the modes, most of which carry little heat, the phonons' widths are on average 2.4% of their frequencies, and would be 0.9% without four-phonon scattering. Four-phonon collisions make 32% of the scattering of those that carry the heat.", "Half of the heat is carried by phonons below 50 cm⁻¹, and nine tenths below 96, in a spectrum that reaches 336 and whose widest gap runs from 233 to 283. Half is carried by free paths of over 31 nm, in modes that hold 2.6% of the heat capacity. Half is carried by phonons that are faster than 2.0 km/s, and half by those that live longer than 15 ps. These medians follow whichever modes still carry the heat, so more scattering can raise them.", "By frequency, in steps of 20 cm⁻¹ from zero, the shares of the heat are 9, 27, 25, 20, 10, 3 and 2%, with 4% above 140. By branch, counted from the lowest at each wavevector, the first 6 carry 25, 29, 21, 10, 12 and 2%, and the other 6 together 1%.", "These are the 8 modes with the largest shares of the heat on this mesh of 3,971 wavevectors, each with its number of equivalent wavevectors, its frequency, speed and lifetime, and their joint share: branch 3 at q = (1/19, 0, 0), ×6, 23 cm⁻¹, 4.5 km/s, 80 ps, 3.5%; branch 3 at q = (0, 1/19, 1/11), ×6, 30 cm⁻¹, 4.3 km/s, 57 ps, 2.0%; branch 3 at q = (0, 0, 1/11), ×2, 22 cm⁻¹, 4.9 km/s, 86 ps, 1.5%; branch 1 at q = (1/19, 0, 0), ×6, 10 cm⁻¹, 2.0 km/s, 150 ps, 1.4%; branch 3 at q = (1/19, 0, 1/11), ×6, 29 cm⁻¹, 4.2 km/s, 40 ps, 1.4%; branch 2 at q = (0, 1/19, 1/11), ×6, 16 cm⁻¹, 2.7 km/s, 94 ps, 1.3%; branch 2 at q = (1/19, 0, 0), ×6, 11 cm⁻¹, 2.2 km/s, 120 ps, 1.2%; branch 3 at q = (1/19, 1/19, 1/11), ×12, 42 cm⁻¹, 4.0 km/s, 25 ps, 1.2%. The modes nearest Γ also stand for the longer waves that the mesh misses, so their shares, and those of the lowest frequencies, depend on the mesh. The four-phonon rates are sampled at random, so the lifetime and share of a mode that is scattered mostly that way can be far off.", "It would be 60% higher without four-phonon scattering, 2% higher with one isotope of each element, and 2% lower by relaxation times, which treat every collision as resisting the flow. Tunnelling between modes gives 2% of it, or 0.09 W/(m K), which is left out of the shares of the heat above. Our own correction for the longest sound waves, which phono3py's mesh samples poorly, gives 7% of the conductivity. In grains of 100 nm, whose walls scatter every phonon, it is 3.82 W/(m K), or 68% as much. Of the heat in those grains, tunnelling aside, half is carried below 62 cm⁻¹ and nine tenths below 112, and the lowest three branches carry 67%. With the bulk crystal's tunnelling, the conductivity within such a grain is 4.13 W/(m K) along a, 4.13 along b and 3.22 along c.", "By the fitted force constants, the lowest optical mode at Γ is 54 cm⁻¹, moving the atoms mostly perpendicular to c, with 64% of its kinetic energy on Se (44% on Se2 and 20% on Se1), 22% on Zn and 14% on Mg; and the lowest mode of the waves that double the cell, at A, is 36 cm⁻¹, moving the atoms mostly perpendicular to c, with 56% of its kinetic energy on Se (44% on Se1 and 12% on Se2) and 41% on Zn. Under 40 cm⁻¹ the fit can be off by tens of cm⁻¹, and can hide a weak instability.", "A separate calculation of its harmonic spectrum, by frozen waves, found no imaginary mode at its own wavevectors.", "The remaining notes are on the crystal's structure and ground state.", "Another structure of this formula, one from Alexandria in space group Pna2_1, lies 9 meV per atom below the crystal."]}, "run_times": {"this_property": ["Drawing of randomly displaced supercells: 1 s on 4 vCPUs (Intel Xeon).", "r²SCAN+rVV10 single point, 70 runs: from 7 s (32 atoms, 8 k-points) to 28 s (32 atoms, 36 k-points) on 16 vCPUs (AMD EPYC), summing to 14 min.", "r²SCAN+rVV10 single point, 84 runs: from 12 s (16 atoms, 16 k-points) to 30 s (24 atoms, 12 k-points) on 4 vCPUs (AMD EPYC), summing to 30 min.", "r²SCAN DFPT permittivity and Born charges with their ground state (4 atoms, 196 k-points, further k-points of its own for the field's response): 31 s on 4 vCPUs (AMD EPYC).", "phono3py and FourPhonon, phonon Boltzmann transport with three-phonon scattering and randomly sampled four-phonon processes, after a fit of force constants to given forces (4 atoms, 3,971 three-phonon q-points): 6.9 min on 16 vCPUs (AMD EPYC).", "Together these used 7.7 vCPU-hours."]}}